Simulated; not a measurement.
{"formula": "La3RhIn2Al3", "space_group": "P-62m", "property": "electric field gradients and quadrupole couplings", "method": {"name": "r²SCAN", "program": "dft", "known_error": "In our tests on 74 crystals, 83 quadrupole couplings of various elements lay typically 10% from the measured ones, and within 25% four times in five, though small ones can be far off."}, "notes": ["The gradients are for atoms at rest. Vzz is the tensor's principal value of largest size. A coupling is the size of eQVzz/h, for the isotope's tabulated quadrupole moment Q (Stone, IAEA, INDC(NDS)-0833, 2021).", "Spin–orbit coupling is left out, which can move the gradients at and beside In. In our tests it moved some heavy elements' by next to nothing, and Bi's in Bi₂Se₃ by over half."], "caution": "Some of these results are doubtful; see the notes after them.", "values": {"sites": {"La": {"Vzz_1e21_V_per_m2": -6.02, "asymmetry": 0.79, "isotope": "139La", "quadrupole_coupling_size_MHz": 30.0, "highest_NQR_line_MHz": 6.0}, "Rh": {"Vzz_1e21_V_per_m2": -4.47, "asymmetry": 0.0}, "In": {"Vzz_1e21_V_per_m2": -17.2, "asymmetry": 0.0, "isotope": "115In", "quadrupole_coupling_size_MHz": 322, "highest_NQR_line_MHz": 53.6}, "Al": {"Vzz_1e21_V_per_m2": -1.43, "asymmetry": 0.55, "Vzz_axis": "along c", "isotope": "27Al", "quadrupole_coupling_size_MHz": 5.07, "highest_NQR_line_MHz": 1.44}}}, "structure": {"cell": {"a": 7.434, "c": 4.659}, "sites": [["La", "3f", 0.3903, 0, 0], ["Rh", "1a", 0, 0, 0], ["In", "2d", "1/3", "2/3", 0.5], ["Al", "3g", 0.7846, 0, 0.5]], "relaxed_in": "r²SCAN", "starting_structure": "a calculated one from the Alexandria database"}, "ground_state": {"method": "r²SCAN", "program": "dft", "energy_above_hull_meV_per_atom": 76, "magnetic_order": "none"}, "notes_on_the_results": {"notes": ["By Löwdin's projections, Al's p orbital along the axis of Vzz holds 0.81 electrons, and the two across it 0.69 each on average. These counts move charge from anions to cations, so they compare only between sites with like neighbours, and to about 0.03 electron. In our tests an imbalance of under 0.2 electron followed the gradient poorly.", "At La, Rh and In, a coarser mesh of k-points may change the gradient by up to a quarter, or by 0.04 × 10²¹ V/m² where it is small."]}, "run_times": {"this_property": ["r²SCAN single point with electric field gradients (9 atoms, 2,178 k-points): 20 s on 16 vCPUs (AMD EPYC).", "r²SCAN single point with electric field gradients (9 atoms, 1,134 k-points): 35 s on 4 vCPUs (AMD EPYC).", "r²SCAN single point (9 atoms, 539 k-points): 29 s on 4 vCPUs (AMD EPYC).", "Together these used 9.6 vCPU-minutes."]}}